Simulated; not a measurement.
{"formula": "SrSnSe2", "space_group": "Pmn2_1", "property": "orbital make-up of the electronic states", "method": {"name": "r²SCAN+rVV10, with Löwdin's projections of the states", "program": "our DFT code", "known_error": "In our tests on 61 crystals, our DFT code and VASP agreed within 0.05 eV on a centre and 1 point on a share nine times in ten, but another choice of orbitals often changes a share by 10 to 60% of itself, and typically moves a centre by 0.1 eV, or by 0.3 for an early metal's d and 0.7 for a metal's p."}, "notes": ["Our DFT code projects the states on free atoms' orbitals, made orthogonal by Löwdin's method, and our own script averages over energy, so counts and shares are approximate.", "A shell's centre is the mean energy of the middle 80% of its filled states, over all its element's atoms, and its marks are the means around their 10% and 90% points. Its count includes its share of the bonds, so a formally empty shell has one too.", "Energies are from the valence-band top, and states are counted down to −17 eV. A shell may have gaps between its marks, so its centre is a mean and needn't be a level. Weight in a distant band can pull a mark far out, and the centre too.", "The shares of the highest filled and the lowest empty state are means over any states that are degenerate with them. Those within 0.3 eV can differ, since a flatter band nearby can outweigh that state.", "The rest of the states lies in shells that aren't named, such as most elements' outer s, or in no orbital, as between the atoms. Most metals' empty p shells aren't projected on, so their neighbours' counts and shares take in part of that weight.", "The empty d shell of Sr is projected on for the shares, and not for the counts.", "The d shell of Sr is wide enough to take in part of the neighbours' states, so its weight in the filled states can be too high.", "These states are calculated without spin–orbit coupling, which would split Se 4p and Sn 5p."], "caution": "The crystal's structure or ground state is in some doubt; see the notes after the results.", "structure": {"cell": {"a": 4.314, "b": 12.328, "c": 4.385}, "sites": [["Sr", "2a", 0, 0.1289, 0], ["Sn", "2a", 0, 0.6232, 0.0005], ["Se", "2a", 0, 0.3801, 0.9292], ["Se", "2a", 0, 0.8733, 0.0017]], "relaxed_in": "r²SCAN+rVV10", "starting_structure": "a calculated one from the Open Quantum Materials Database"}, "values": {"filled_shells": {"Sn 5s": {"electrons_per_atom": 1.9, "centre_eV": -5.96, "lower_mark_eV": -8.6, "upper_mark_eV": -0.9}, "Sn 5p": {"electrons_per_atom": 1.7, "centre_eV": null, "lower_mark_eV": null, "upper_mark_eV": -1.5}, "Se 4p": {"electrons_per_atom": 5.0, "centre_eV": -2.71, "lower_mark_eV": -4.7, "upper_mark_eV": -1.4}}, "shares_within_0.3_eV_of_the_valence_band_top_percent": {"Se 4p": 50, "Sn 5s": 31, "Sn 5p": 10, "Sr 4d": 5, "the rest": 3}, "shares_within_0.3_eV_of_the_conduction_band_bottom_percent": {"Sn 5p": 73, "Se 4p": 8, "Sn 5s": 2, "Sr 4d": 1, "the rest": 16}, "shares_of_the_highest_filled_state_percent": {"Se 4p": 53, "Sn 5s": 34, "Sr 4d": 5, "Sn 5p": 4, "the rest": 4}, "shares_of_the_lowest_empty_state_percent": {"Sn 5p": 75, "Se 4p": 7, "Sn 5s": 1, "Sr 4d": 1, "the rest": 17}}, "ground_state": {"method": "r²SCAN+rVV10", "program": "our DFT code", "energy_above_hull_meV_per_atom": 42, "magnetic_order": "none"}, "notes_on_the_results": {"notes": ["Part of Sn 5p lies far down, among the s bands, which pull its lower mark down to −11.8 eV, and can pull its centre too, which comes out at −4.06 eV, so neither is given as a value.", "The remaining notes are on the crystal's structure and ground state.", "Another structure of this formula, one from Alexandria in space group Cm, lies 23 meV per atom below the crystal.", "At its size, the gap in r²SCAN+rVV10 is typically 20 to 40% too narrow, by our tests, and can be under half the real one."]}, "run_times": {"this_property": ["Our DFT code, r²SCAN+rVV10 single point with density of states, 2 runs (8 atoms, 108 k-points, 845-point k-mesh for the density of states): 28 to 30 s each on 16 vCPUs (AMD EPYC).", "Of these, the runs added for the analysis of the shells (methods run: r²SCAN+rVV10) used 8.0 vCPU-minutes.", "Of these, the runs added for the analysis of the band edges (methods run: r²SCAN+rVV10) used 7.5 vCPU-minutes.", "A calculation may also rest on runs that weren't added for it."]}}